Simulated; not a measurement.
{"what": "The least recoil energy that knocks Si(NH₂) off a surface, as in sputtering and in the ion step of plasma atomic layer etching", "surface": "amorphous Si₂N₂O with 1.7 NH₂, 3.4 OH and 3.4 NH per nm²", "kick": "It's given to the group Si(NH₂), led by its Si, along the outward normal. All its atoms get the same velocity, whereas a real collision usually hits one. Of a recoil of the Si alone, only 64% would be the motion of the group as a whole, so its threshold could be quite different.", "series": "Other records change the material, its ending, the modifier, its coverage, the kicked atoms or the angle.", "method": "Born–Oppenheimer molecular dynamics in plane-wave PAW DFT, with r²SCAN in VASP, a cutoff of 400 eV and no dipole correction. It has Γ alone, Gaussian smearing of 0.08 eV, whose free energy it follows, and the PAW files H, N, O and Si.", "search": "The kicked atoms are given one common velocity, and the rest start still, at 0 K. Velocity Verlet moves them on VASP's forces, with no thermostat and a time step that keeps each move under about 0.1 Å. As bonds stretch, the electrons are solved again from spin-polarised starts, and a lower state is taken. A trial near the threshold then goes back to about where that state became the lower. The energy that it still gains is added to the outward motion of the kicked atoms and their ligands. A trial ends once the leading atom has turned back, or has come clear, with whatever it carries, by 2.5 Å more than the covalent radii's sum and at least 4 Å, or by 0.8 Å less once it's over the whole slab and pulled by under 0.2 eV/Å. One that does neither in 1.6 ps or 700 steps, or that nears the slab's next image, counts as not leaving. One that is clear counts as leaving if it has energy to spare. That is its kinetic energy along the normal, less the binding that remains and the numerical drift of the total energy, of which a hot molecule, or one with atoms that weren't kicked, is charged only its rise's share. The binding comes from the slab and the fragment calculated apart, each neutral and as it stands. Kicks are tried until one that takes it off and one that doesn't lie within 6%. That assumes that a stronger kick never does less, which can fail where the atom runs into others or can take them with it. Where that seemed likely, a weaker kick was tried too.", "limits": "This is one site and one direction, and counts only the first flight. What leaves is taken to be neutral, and the electrons stay in their lowest state that was found. Their total spin is free to change, which a real flight may be too quick for, and would then cost more. There are no vibrations, which would spread the threshold, and no spin–orbit coupling, which would lower it for a heavy open-shell atom. It isn't the ion energy at which sputtering begins, since an ion passes on only part of its energy, and that has to be turned outwards.", "check_against_measurements": "Three thresholds in r²SCAN were checked against electron-beam damage. A threshold's largest part is the energy to free an atom, which was checked by 24 elements' cohesive energies, without zero-point or spin–orbit terms. In r²SCAN those are a mean of 0.36 eV (6%) off, and the differences between elements 0.51 eV (25%), of which 94% have the right sign. The three thresholds meet the marks that were set beforehand, and those differences miss theirs, of 20%. Neither check has a surface of this sort, so it's unchecked.", "slab": "H₂₄N₃₈O₁₈Si₃₅, over 118 Å². The slab was cut from a glass that learned NEP potentials quenched from the melt, and that r²SCAN+rVV10 relaxed to zero stress. Its lower part is held, and the cut bonds there are capped with H. The learned PET-MAD-S 1.6 annealed both the glass and the slab's top, and r²SCAN+rVV10 then chose among several forms. This is one patch of 1.2 nm² of one glass, whose sites differ from each other and from other patches'. Its top has tetrahedra that share an edge, which may be unusually reactive. A search found a rearranged form of the unmodified surface that r²SCAN+rVV10 puts 2.60 eV a cell lower, which wasn't used. Its lattice is r²SCAN+rVV10's, from our DFT code. Its free atoms were relaxed in r²SCAN in VASP, to a largest force of 0.03 eV/Å.", "threshold_in_r²SCAN": {"eV": 21.0, "between_eV": [20.44, 21.56], "found": "as the middle of those two kicks, to within 2.7%", "the_Si_leaves_just_above_it_as": "Si(NH₂)", "ratio_to_the_frozen_removal_energy": 1.46, "note": "After a kick of 20.44 eV, Si(NH₂) turns back, with any bonds to the slab stretched far or broken. It then still has 1.5 eV of sideways motion, and wasn't followed further, so it might bounce off, and a kick under this threshold remove it in the end."}, "the_kicked_atoms": {"about": "In r²SCAN, before the kick. Bonds are judged by distance, up to 1.25 times the covalent radii's sum, but none is counted between a compound's cations, and only one for an H on a non-metal. Bader's charges scatter by about 0.1 e between like atoms.", "kicked_mass_Da": 44.1, "depth_of_the_Si_under_the_highest_atom_Å": 2.33, "bonds_to_the_rest_Å": {"Si–O": [1.63, 1.64], "Si–N": [1.73]}, "bonds_within_the_group_Å": {"Si–N": [1.71], "N–H": [1.01, 1.01]}, "Bader_charges_e": {"the_kicked_Si": 3.16, "the_whole_group": 2.4, "mean_of_the_atoms_that_hold_it": {"N": -2.3, "O": -1.63}}, "the_slab's_gap_on_these_k_points_eV": 4.48}, "frozen_removal_energy": {"about": "The energy to take the kicked atoms far away with every atom frozen, theirs and the slab's, as single points on the r²SCAN structure. The slab and the free atoms are each neutral, and each the lowest that a few starting spins led to. The other methods start from r²SCAN's electronic states, and only rVV10 has long-range dispersion. Nothing relaxes, so it's more than a desorption energy.", "eV": {"r²SCAN": 14.38, "r²SCAN+rVV10": 14.61, "PBEsol": 14.28, "RPBE": 12.83, "HSE06": 14.51}, "the_methods": "agree that it costs energy", "spread_eV": 1.78, "spread_%_of_r²SCAN's": 12.4, "moments_in_r²SCAN_μB": {"free Si(NH₂)": 1, "the slab that is left": 2.99}}, "trials_in_r²SCAN": [{"kick_eV": 20.44, "outcome": "the Si turned back, while still moving fast sideways", "after_fs": 196, "steps_calculated": 160, "highest_rise_of_the_group's_centre_Å": 3.96, "gained_by_changes_of_spin_state_eV": 0.01, "drift_of_the_total_energy_%_of_the_kick": 0.9}, {"kick_eV": 21.56, "outcome": "Si(NH₂) leaves", "after_fs": 103, "steps_calculated": 92, "highest_rise_of_the_group's_centre_Å": 4.69, "kinetic_energy_along_the_normal_eV": 1.95, "binding_that_remains_eV": 0.56, "spare_eV": 1.3, "gained_by_changes_of_spin_state_eV": 0.02, "drift_of_the_total_energy_%_of_the_kick": 0.7}, {"kick_eV": 22.85, "outcome": "Si(NH₂) leaves", "after_fs": 82, "steps_calculated": 79, "highest_rise_of_the_group's_centre_Å": 4.57, "kinetic_energy_along_the_normal_eV": 4.02, "binding_that_remains_eV": 0.51, "spare_eV": 3.41, "gained_by_changes_of_spin_state_eV": 0.04, "drift_of_the_total_energy_%_of_the_kick": 0.6}, {"kick_eV": 25.55, "outcome": "Si(NH₂) leaves", "after_fs": 67, "steps_calculated": 73, "highest_rise_of_the_group's_centre_Å": 4.65, "kinetic_energy_along_the_normal_eV": 7.64, "binding_that_remains_eV": 0.43, "spare_eV": 7.19, "gained_by_changes_of_spin_state_eV": 0.07, "drift_of_the_total_energy_%_of_the_kick": 0.1}], "the_slowest_flight_that_left": {"about": "In r²SCAN, after the kick of 21.56 eV. The rise, the kinetic energy and the pull are along the normal, for the centre of mass of the kicked atoms with any ligands that hung on them, less any that have broken away. Their moment is that within the PAW spheres, which hold only part of it.", "columns": ["fs", "rise_Å", "kinetic_energy_eV", "the_cell's_potential_energy_eV", "pull_back_eV_per_Å", "moment_μB"], "rows": [[5.59, 0.53, 18.52, 2.94, 10.32, 0.0], [11.47, 1.02, 12.84, 7.78, 12.07, 0.0], [19.14, 1.52, 8.14, 11.64, 6.12, 0.4], [29.23, 2.06, 5.4, 13.87, 3.34, 0.13], [39.73, 2.54, 4.19, 15.04, 2.19, 0.0], [51.73, 3.02, 3.28, 15.05, 1.59, 0.0], [65.23, 3.51, 2.63, 15.81, 1.16, 0.04], [80.94, 4.02, 2.2, 16.49, 0.58, 0.14], [97.44, 4.51, 2.0, 14.62, 0.33, 0.17]], "hardest_pull_eV_per_Å": 12.15, "at_a_rise_of_Å": 0.94, "as_Si(NH₂)_comes_clear": {"angle_from_the_normal_deg": 14, "kinetic_energy_of_its_sideways_motion_eV": 0.13, "kinetic_energy_of_its_rotation_and_vibration_eV": 0.28, "kinetic_energy_of_the_slab_eV": 4.42, "largest_move_of_an_atom_of_the_slab_Å": 2.22}}, "tests_of_the_method": {"The frozen removal energy in r²SCAN on a shifted 2×2 mesh": {"eV": 14.39, "difference_eV": 0.0, "difference_%": 0.0}}, "structure": {"about": "In Å, with atoms counted from 0.", "cell": [[10.922, 0.0, 0.0], [0.068, 10.791, 0.0], [0.0, 0.0, 25.7]], "symbols": ["N", "O", "Si", "N", "N", "Si", "Si", "N", "Si", "N", "Si", "Si", "N", "Si", "N", "Si", "Si", "N", "N", "N", "N", "N", "O", "Si", "O", "O", "Si", "N", "N", "Si", "Si", "N", "Si", "Si", "N", "Si", "Si", "O", "O", "Si", "N", "N", "O", "N", "N", "Si", "O", "N", "N", "Si", "O", "N", "Si", "Si", "Si", "N", "Si", "N", "N", "Si", "N", "Si", "Si", "Si", "N", "N", "N", "O", "O", "N", "O", "Si", "Si", "O", "Si", "Si", "N", "O", "N", "Si", "N", "Si", "N", "Si", "N", "H", "H", "H", "H", "H", "H", "H", "H", "H", "H", "H", "H", "H", "H", "H", "H", "O", "H", "O", "H", "N", "H", "H", "O", "H", "O", "H", "N", "H", "H"], "positions": [[0.896, 10.101, 2.853], [9.733, 1.228, 3.785], [10.594, 10.637, 3.956], [7.094, 8.241, 3.956], [2.712, 3.195, 4.079], [10.137, 7.73, 4.165], [4.576, 6.609, 4.206], [9.49, 9.339, 4.226], [7.427, 6.565, 4.23], [7.232, 0.273, 4.261], [1.631, 9.395, 4.302], [1.142, 3.917, 4.402], [7.762, 3.068, 4.436], [8.35, 1.5, 4.583], [0.922, 7.84, 4.628], [7.85, 9.495, 4.861], [3.59, 1.934, 4.909], [8.939, 6.819, 5.06], [6.018, 6.035, 5.082], [0.775, 10.541, 5.269], [3.588, 7.161, 5.469], [1.164, 5.246, 5.554], [0.424, 2.97, 5.571], [1.85, 6.815, 5.665], [4.874, 2.335, 5.835], [2.588, 1.441, 6.069], [8.107, 3.356, 6.133], [8.503, 1.684, 6.304], [9.365, 4.446, 6.44], [9.002, 6.091, 6.548], [0.161, 4.258, 6.594], [7.649, 9.655, 6.616], [1.459, 0.439, 6.61], [6.163, 5.465, 6.73], [6.686, 3.827, 6.952], [3.834, 7.179, 7.191], [7.768, 0.534, 7.255], [2.45, 10.034, 7.278], [10.336, 6.604, 7.296], [5.57, 2.562, 7.292], [2.104, 7.258, 7.349], [7.524, 6.305, 7.395], [4.797, 5.891, 7.499], [0.436, 1.039, 7.892], [6.267, 1.102, 7.966], [1.81, 8.778, 8.079], [4.387, 8.371, 8.158], [0.421, 4.015, 8.327], [0.139, 9.105, 8.085], [7.959, 9.213, 8.334], [4.616, 3.348, 8.326], [8.804, 10.729, 8.536], [10.425, 7.636, 8.558], [0.838, 2.414, 8.875], [10.47, 10.611, 8.686], [8.825, 7.914, 8.976], [7.999, 6.415, 9.04], [2.456, 2.225, 9.344], [6.64, 9.344, 9.443], [5.929, 0.19, 9.463], [8.985, 5.158, 9.77], [3.986, 8.98, 9.677], [10.749, 5.07, 9.719], [3.684, 3.369, 9.62], [2.309, 8.679, 9.733], [0.366, 6.738, 9.709], [4.315, 10.69, 9.779], [10.915, 2.149, 10.277], [3.175, 4.815, 10.117], [6.878, 6.463, 10.31], [10.73, 10.475, 10.316], [3.245, 1.129, 10.442], [1.369, 7.672, 10.788], [6.615, 1.049, 10.685], [6.447, 8.11, 10.733], [7.719, 5.069, 11.004], [4.358, 2.429, 10.92], [6.733, 3.771, 10.948], [4.773, 8.213, 10.968], [0.333, 0.878, 11.248], [0.608, 4.573, 11.169], [2.248, 5.014, 11.481], [2.016, 0.676, 11.545], [6.011, 2.378, 11.41], [2.343, 6.682, 11.798], [0.708, 9.594, 2.0], [6.426, 8.573, 3.28], [3.106, 3.447, 3.18], [6.286, 0.528, 4.525], [7.761, 3.693, 3.649], [10.115, 7.177, 2.79], [3.903, 5.499, 3.486], [4.85, 7.588, 3.139], [7.608, 5.787, 2.981], [3.095, 9.39, 4.338], [0.412, 4.178, 3.15], [4.053, 0.94, 3.923], [4.242, 7.465, 11.414], [2.208, 6.923, 12.777], [2.283, 10.743, 12.231], [0.335, 3.676, 11.549], [0.475, 8.47, 11.901], [10.777, 9.108, 11.51], [7.34, 8.539, 12.037], [7.753, 7.803, 12.511], [8.303, 5.276, 12.588], [8.075, 4.568, 13.276], [9.274, 5.559, 12.686], [10.496, 0.974, 12.672], [9.538, 0.863, 12.68], [2.839, 4.15, 12.723], [3.351, 3.37, 12.435], [6.308, 2.182, 13.078], [5.913, 2.841, 13.739], [6.256, 1.241, 13.452]], "held_atoms": [0, 1, 2, 3, 4, 5, 6, 7, 8, 9, 10, 11, 12, 13, 14, 15, 16, 17, 18, 19, 20, 21, 22, 23, 24, 25, 26, 27, 28, 29, 30, 85, 86, 87, 88, 89, 90, 91, 92, 93, 94, 95, 96], "kicked_atoms": [83, 112, 113, 114], "direction_of_the_kick": [0, 0, 1], "moves_of_over_0.2_Å_by_the_end_of_the_trial_at_21.56_eV": {"O 50": [0.15, -0.05, 0.2], "Si 56": [-0.05, -0.25, 0.21], "N 57": [0.03, -0.01, 0.26], "N 58": [0.01, 0.05, 0.24], "Si 59": [-0.17, -0.01, 0.11], "N 60": [0.02, -0.09, 0.33], "Si 63": [0.21, -0.19, 0.25], "N 66": [-0.17, -0.12, -0.12], "O 68": [0.21, -0.2, 0.31], "N 69": [0.06, -0.01, 0.27], "Si 71": [-0.08, -0.19, 0.1], "O 73": [-0.86, 0.24, 0.27], "Si 74": [0.03, -0.04, 0.24], "Si 75": [0.25, 0.54, 0.73], "N 76": [0.24, -0.47, 0.09], "O 77": [0.41, 0.82, 1.69], "N 82": [-0.13, -0.18, 0.08], "Si 83": [0.29, 0.19, 4.79], "H 98": [0.14, 0.14, -0.05], "H 99": [-0.18, -0.31, -0.08], "O 103": [-0.03, -0.13, 0.29], "H 104": [0.39, 0.06, 0.03], "N 105": [0.85, 1.33, -0.01], "H 106": [1.24, 1.82, 0.28], "H 107": [0.76, 1.29, -0.55], "O 108": [-0.26, 0.0, 0.03], "H 109": [-0.25, 0.25, -0.15], "O 110": [-0.09, 0.05, 0.23], "H 111": [0.32, 0.57, 0.59], "N 112": [-0.34, 0.76, 4.54], "H 113": [0.13, 1.09, 4.17], "H 114": [-1.13, 1.2, 4.48]}}, "run_times": ["r²SCAN relaxation in VASP (115 atoms): 562 s on 32 vCPUs (Intel Xeon).", "single point in VASP (r²SCAN), 7 runs (111 to 115 atoms): 48 to 5,622 s each on 32 vCPUs (AMD EPYC, Intel Xeon).", "single points of a free atom or molecule in VASP, in several spin states (r²SCAN), 4 runs (4 atoms): 51 to 64 s each on 16 vCPUs (AMD EPYC, Intel Xeon).", "a leg of a r²SCAN trajectory in VASP, 11 runs (115 atoms): 2,312 to 5,378 s each on 32 vCPUs (AMD EPYC, Intel Xeon).", "single points in VASP (r²SCAN, r²SCAN+rVV10, PBEsol, RPBE), 2 runs (111 to 115 atoms): 89 to 401 s each on 32 vCPUs (AMD EPYC, Intel Xeon).", "single points of a free atom or molecule in VASP, in several spin states (r²SCAN, r²SCAN+rVV10, PBEsol, RPBE) (4 atoms): 68 s on 16 vCPUs (Intel Xeon).", "r²SCAN single point in VASP, with Bader's charges by critic2 (115 atoms): 102 s on 32 vCPUs (AMD EPYC).", "single points in VASP (r²SCAN, HSE06), 2 runs (111 to 115 atoms): 320 to 1,801 s each on 32 vCPUs (AMD EPYC).", "single points of a free atom or molecule in VASP, in several spin states (r²SCAN, HSE06) (4 atoms): 60 s on 16 vCPUs (Intel Xeon)."]}